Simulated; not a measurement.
{"formula": "Bi2Se3", "space_group": "R-3m", "property": "core-level binding energy in X-ray photoemission", "of": {"line": "Se 3d5/2"}, "method": {"name": "HSE06 without the valence electrons' spin–orbit coupling, with a core electron taken out of one atom in a supercell of 45 atoms, and the valence electrons relaxed (ΔSCF)", "program": "dft", "known_error": "In our tests without moments, this calculation in HSE06 put 15 measured lines of elements past Ti too low by 0.4 to 2.8 eV, so only differences between one element's crystals should be set against measurements."}, "notes": ["The hole leaves the supercell charged. The DFT code adds 0.12 eV for its periodic images, with the electrons' permittivity of 11.2 to 17.9 that it gives in r²SCAN.", "Counted from the valence band's top, an energy tells as much of that top as of the atom's charge, and a spectrum that is counted from the Fermi level would lie higher.", "The sites of Se are numbered as the structure lists them, and a value without a site is the mean over its atoms.", "The energies are the calculation's own, with no measured line to set their scale. In the supercell, the DFT code's search for a lower state of the electrons was off. Satellites, vibrations and surfaces are left out.", "The remaining notes are on the crystal's structure and ground state.", "Without spin–orbit coupling, the gap in r²SCAN+rVV10 of a compound of Pb, Bi or Po can be far wider than the real one, as it is in PbTe and Bi₂Te₃.", "With spin–orbit coupling a gap in r²SCAN+rVV10 is usually too narrow, so it needn't be nearer the real one than the gap without."], "structure": {"cell": {"a": 4.144, "c": 29.345}, "sites": [["Bi", "6c", 0, 0, 0.3992], ["Se", "3a", 0, 0, 0], ["Se", "6c", 0, 0, 0.2145]], "relaxed_in": "r²SCAN+rVV10", "starting_structure": "a measured one from the Crystallography Open Database"}, "values": {"binding_energy_from_the_valence_band_top_eV": 52.45, "binding_energy_from_the_valence_band_top_by_site_eV": {"Se1": 52.43, "Se2": 52.46}, "counted_from": "the valence band's top"}, "ground_state": {"method": "r²SCAN+rVV10", "program": "dft", "energy_above_hull_meV_per_atom": 0, "magnetic_order": "none"}, "notes_on_the_results": {"notes": ["The same calculation in plain r²SCAN gives a mean of 53.60 eV. Part of that difference is the core's own, and alike in all of the element's crystals."]}, "run_times": {"this_property": ["HSE06 single point (5 atoms, 54 k-points): 12 s on 16 vCPUs (AMD EPYC).", "r²SCAN DFPT permittivity and Born charges with their ground state (5 atoms, 338 k-points, further k-points of its own for the field's response): 58 s on 16 vCPUs (Intel Xeon).", "pydefect, image-charge correction: 2 s on 4 vCPUs (AMD EPYC).", "HSE06 ΔSCF core-level binding energy from a ground state and a spin-polarised core-hole run, 2 runs (45 atoms, 6 k-points): 13 to 34 min each on 32 vCPUs.", "r²SCAN+rVV10 single point (5 atoms, 54 k-points): 7 s on 4 vCPUs (AMD EPYC).", "r²SCAN single point (5 atoms, 54 k-points): 5 s on 4 vCPUs (AMD EPYC).", "r²SCAN ΔSCF core-level binding energy from a ground state and a spin-polarised core-hole run, 2 runs (45 atoms, 6 k-points): 67 s to 1.7 min each on 16 vCPUs (AMD EPYC).", "Together these used 26 vCPU-hours."]}}